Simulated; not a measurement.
{"formula": "K4US5", "space_group": "I4", "property": "Bader charges", "method": {"name": "r²SCAN+rVV10, with Bader's analysis of the density", "program": "our DFT code", "known_error": "In our tests on over 100 crystals, our DFT code's and VASP's mean charges of an element differed by 0.01 e in the median, and by about 0.3 e at most, in perchlorates, where our DFT code's match a calculation with all the electrons."}, "notes": ["A Bader charge is not an oxidation state: in a salt it's usually smaller, and in an alloy it also counts how the atoms share the space.", "Our own script averages the atoms' charges, and gives any maximum of the density on a bond between two like atoms of a non-metal or metalloid to those atoms.", "The values leave out spin–orbit coupling.", "The remaining notes are on the crystal's structure and ground state.", "The gap in r²SCAN+rVV10 is typically 20 to 30% too narrow, by our tests.", "With spin–orbit coupling a gap in r²SCAN+rVV10 is usually too narrow, so it needn't be nearer the real one than the gap without."], "structure": {"cell": {"a": 9.67, "c": 6.06}, "sites": [["K", "8c", 0.0913, 0.3046, 0], ["U", "2a", 0, 0, 0.4755], ["S", "2a", 0, 0, 0.051], ["S", "8c", 0.0832, 0.2455, 0.5011]], "relaxed_in": "r²SCAN+rVV10", "starting_structure": "a calculated one from the Alexandria database"}, "values": {"mean_charges_e": {"K": 0.81, "U": 2.19, "S": -1.08}, "mean_basin_volumes_Å3": {"K": 21.2, "U": 18.9, "S": 35.8}}, "ground_state": {"method": "r²SCAN+rVV10", "program": "our DFT code", "energy_above_hull_meV_per_atom": 62, "magnetic_order": "none"}, "run_times": {"this_property": ["Our DFT code, r²SCAN+rVV10 single point with Bader charges (10 atoms, 160 k-points): 23 s on 4 vCPUs (AMD EPYC)."]}}